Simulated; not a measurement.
{"formula": "Rb2CaPu3O12", "space_group": "P-1", "property": "electric field gradients and quadrupole couplings", "method": {"name": "r²SCAN+U (U = 1 eV on Pu)", "program": "dft", "known_error": "In our tests on 74 crystals, none a known magnet or with a U, 83 quadrupole couplings lay typically 10% from the measured ones, but small ones can be far off, and in four salts with nearly degenerate d orbitals Fe's Mössbauer splittings were mostly 1.6 to 3 times too large."}, "notes": ["The gradients are for atoms at rest. Vzz is the tensor's principal value of largest size. A coupling is the size of eQVzz/h, for the isotope's tabulated quadrupole moment Q (Stone, IAEA, INDC(NDS)-0833, 2021). A site's number counts its element's sites in the structure's order.", "Spin–orbit coupling is left out, which can move the gradients at and beside Pu. In our tests it moved some heavy elements' by next to nothing, and Bi's in Bi₂Se₃ by over half.", "The gradients are those of the magnetic state, whose order, uneven filling of the orbitals or slight distortion can give a site a gradient or an asymmetry that the structure's symmetry forbids. Where it makes a site's atoms differ, the largest is given. An NQR line leaves out the hyperfine field of that order, which would split it.", "The remaining notes are on the crystal's structure and ground state.", "With spin–orbit coupling a gap in r²SCAN+U is usually too narrow, so it needn't be nearer the real one than the gap without.", "r²SCAN+U can choose the wrong magnetic order, or give one to a crystal that really has none.", "With a U, an order of the f orbitals can distort a crystal far more than it really does."], "caution": "Some of these results are doubtful; see the notes after them.", "values": {"sites": {"Rb": {"Vzz_1e21_V_per_m2": -3.3, "asymmetry": 0.7, "Vzz_axis": "at 34° to its shortest bond (to O)", "isotope": "87Rb", "quadrupole_coupling_size_MHz": 10.7, "highest_NQR_line_MHz": 5.75}, "Ca": {"Vzz_1e21_V_per_m2": 3.64, "asymmetry": 0.65, "isotope": "43Ca", "quadrupole_coupling_size_MHz": 3.59, "highest_NQR_line_MHz": 0.735}, "Pu1": {"Vzz_1e21_V_per_m2": null}, "Pu2": {"Vzz_1e21_V_per_m2": null}, "Pu3": {"Vzz_1e21_V_per_m2": null}, "O1": {"Vzz_1e21_V_per_m2": 5.88, "asymmetry": 0.63, "isotope": "17O", "quadrupole_coupling_size_MHz": 3.64, "highest_NQR_line_MHz": 1.02}, "O2": {"Vzz_1e21_V_per_m2": 6.15, "asymmetry": 0.39, "isotope": "17O", "quadrupole_coupling_size_MHz": 3.81, "highest_NQR_line_MHz": 1.11}, "O3": {"Vzz_1e21_V_per_m2": 3.47, "asymmetry": 0.94, "isotope": "17O", "quadrupole_coupling_size_MHz": 2.15, "highest_NQR_line_MHz": 0.574}, "O4": {"Vzz_1e21_V_per_m2": 3.98, "asymmetry": 0.3, "isotope": "17O", "quadrupole_coupling_size_MHz": 2.46, "highest_NQR_line_MHz": 0.726}, "O5": {"Vzz_1e21_V_per_m2": 5.22, "asymmetry": 0.6, "isotope": "17O", "quadrupole_coupling_size_MHz": 3.23, "highest_NQR_line_MHz": 0.914}, "O6": {"Vzz_1e21_V_per_m2": 5.62, "asymmetry": 0.27, "isotope": "17O", "quadrupole_coupling_size_MHz": 3.48, "highest_NQR_line_MHz": 1.03}}}, "structure": {"cell": {"a": 6.913, "b": 7.525, "c": 7.735, "alpha": 118.64, "beta": 91.46, "gamma": 114.86}, "sites": [["Rb", "2i", 0.4032, 0.2902, 0.625], ["Ca", "1a", 0, 0, 0], ["Pu", "1c", 0, 0.5, 0], ["Pu", "1d", 0.5, 0, 0], ["Pu", "1g", 0, 0.5, 0.5], ["O", "2i", 0.0862, 0.6567, 0.3544], ["O", "2i", 0.1007, 0.2987, 0.337], ["O", "2i", 0.2073, 0.8592, 0.0889], ["O", "2i", 0.2278, 0.4471, 0.0001], ["O", "2i", 0.3463, 0.7144, 0.7095], ["O", "2i", 0.3631, 0.1334, 0.9393]], "relaxed_in": "r²SCAN+U (U = 1 eV on Pu)", "starting_structure": "a calculated one from the Alexandria database"}, "ground_state": {"method": "r²SCAN+U", "program": "dft", "energy_above_hull_meV_per_atom": 38, "magnetic_order": "ferrimagnetic"}, "notes_on_the_results": {"notes": ["In 10²¹ V/m², Vzz comes out as +124 (asymmetry 0.44) at Pu1, +106 (asymmetry 0.26) at Pu2 and +66.0 (asymmetry 0.90) at Pu3. That isn't given as a value, since the f shell may be partly filled, and this calculation can't be relied on for which of its orbitals are filled.", "Where the asymmetry is near 1, Vzz's sign and axis say little.", "The remaining notes are on the crystal's structure and ground state.", "The crystal's relaxation moved far from the starting structure.", "The crystal's relaxation began in space group R-3m with 18 atoms in the primitive cell, and didn't keep that symmetry.", "The ground state's moments on plutonium are the spins alone, without the orbital moments that spin–orbit coupling brings. The real moments on plutonium, and their order, may be quite different, or they may vanish.", "The electrons with a U may settle in several states, and this is the lowest that a search found in this cell."]}, "run_times": {"this_property": ["r²SCAN+U single point with electric field gradients (18 atoms, 150 k-points, spin-polarised): 95 s on 16 vCPUs (Intel Xeon)."]}}